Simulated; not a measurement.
{"formula": "RuSbS", "space_group": "P2_1/c", "property": "point defect", "of": {"defect": "Sb vacancy"}, "method": {"name": "r²SCAN supercell at one k-point, searched from several starting structures in PBEsol, corrected for its size, and set against HSE06's band edges", "program": "VASP 6.6.1, with our DFT code for the band edges and the permittivity, and pydefect 0.10.1 for the correction"}, "notes": ["Charges from +3 to −3 were calculated, in a supercell of 72 atoms whose images lie 11.7 Å apart. There, at one mean-value k-point, away from Γ, VASP relaxed 24 defect structures with PBEsol, and then, with r²SCAN, the best at each charge that the defect held. A relaxation stops, often at its first step in the second functional, once it is predicted to gain under 4 meV more in the first or 8 meV in the second, and that gain is counted. One that runs out of steps may have up to 50 meV left. The size correction (after Kumagai and Oba) uses a static permittivity of 26 to 28 by axis.", "Each charge's spin was chosen at a k-point that splits degenerate levels, and in PBEsol unless another came close there, so a higher one may be the true one."], "caution": "Some of these results are doubtful; see the notes after them.", "structure": {"cell": {"a": 6.221, "b": 6.158, "c": 6.232, "beta": 111.59}, "sites": [["Ru", "4e", 0.204, 0.0124, 0.1974], ["Sb", "4e", 0.3506, 0.6287, 0.1291], ["S", "4e", 0.1471, 0.1321, 0.8204]], "relaxed_in": "r²SCAN", "starting_structure": "a calculated one from the Materials Project"}, "values": {"host_band_gap_eV": 1.54, "stable_charges": null, "transition_levels": [{"charges": "+1/0", "above_valence_band_eV": null, "below_conduction_band_eV": null}, {"charges": "0/-1", "above_valence_band_eV": 0.55, "below_conduction_band_eV": 0.99}, {"charges": "-1/-2", "above_valence_band_eV": 1.07, "below_conduction_band_eV": 0.47}], "formation_energy_with_fermi_level_at_valence_band_top_eV": {"+1": null, "0": 3.1, "-1": 3.65, "-2": 4.73}, "formation_energy_with_fermi_level_in_mid_gap_eV": 2.88, "growth_for_these_energies": {"favours_the_defect": "most", "chemical_potentials_from_elements_at_0_K_eV": {"Sb": -0.55}, "in_equilibrium_with": ["elemental Ru", "solid RuS₂ from the Materials Project"]}, "opposite_growth": {"chemical_potentials_from_elements_at_0_K_eV": {"Sb": 0.0}, "in_equilibrium_with": ["elemental Sb"], "adds_to_formation_energy_eV": 0.55}, "unpaired_electrons": {"+1": 0, "0": null, "-1": null, "-2": 1}}, "ground_state": {"method": "r²SCAN", "program": "our DFT code", "energy_above_hull_meV_per_atom": 0, "magnetic_order": "none"}, "repeats": [{"of": "the study of a defect", "report": ["Where the record gives no value, any figure that this repeat has for it isn't a value either.", "With r²SCAN, our DFT code recomputed the charge states that are stable or nearly so, on VASP's structures, with its own PAW files and elemental energies. The conditions of growth, the permittivity and HSE06's shift of the band edges weren't recomputed. Our DFT code's orbitals weren't examined, so VASP's runs decide which states count, and which of them move with a band edge. VASP's values are in brackets. Counting from the valence-band top, it has (+2/0) at 0.39 eV (0.38 eV); (0/−1) at 0.58 eV (0.55 eV); (−1/−2) at 1.07 eV (1.07 eV). The defect's formation energy in mid-gap is 2.88 eV (2.88 eV).", "The repeat doesn't remove any doubt that the notes give."], "run_times": {"this_calculation": ["Our DFT code, r²SCAN single point, 7 runs (1 k-point): from 47 s (71 atoms, charged cell) to 2.2 min (71 atoms, spin-polarised, charged cell) on 4 vCPUs (Intel Xeon), summing to 9.9 min.", "pydefect, finite-size charge corrections, 5 runs: 2 to 3 s each on 4 vCPUs (AMD EPYC), summing to 12 s.", "Our DFT code, r²SCAN single point with band energies (12 atoms, 96 k-points, bands at 26 k-points): 31 s on 4 vCPUs (Intel Xeon).", "Together these used 42 vCPU-minutes."]}}], "notes_on_the_results": {"notes": ["Aligned by the mean electrostatic potential, HSE06's valence-band top lies 0.35 eV below r²SCAN's, and its conduction-band bottom 0.14 eV above r²SCAN's, whose gap is 1.05 eV with the supercell's settings. These values leave out spin–orbit coupling, which hardly changes the ground state's gap. Unless it is said below, a deep level stays put while those edges move, so its depth changes by that edge's shift.", "At a charge of +2 the hole has a wide orbital made of the band's own states, so that hole's energy is counted from the valence-band top, and moves with it from r²SCAN to HSE06.", "At a charge of 0, with three unpaired electrons and 56% of the atoms' spin on three Ru, its nearest S (at first 2.59 Å away) moves about 0.1 Å outwards, and its 3 nearest Ru (at first 2.62 to 2.67 Å away) move about 0.1 Å outwards. At a charge of +2, with one unpaired electron and 58% of the atoms' spin on two Ru, its nearest S (at first 2.59 Å away) moves about 0.25 Å outwards, and its 3 nearest Ru (at first 2.62 to 2.67 Å away) move about 0.05 Å outwards. At a charge of −1, its nearest S (at first 2.59 Å away) moves about 0.15 Å inwards, and its 3 nearest Ru (at first 2.62 to 2.67 Å away) move about 0.05 Å outwards. At a charge of −2, with one unpaired electron and 61% of the atoms' spin on two Ru, its nearest S (at first 2.59 Å away) moves about 0.15 Å inwards, and its 3 nearest Ru (at first 2.62 to 2.67 Å away) move about 0.1 Å outwards.", "At a charge of +1 the defect can capture a hole from the valence-band top, which frees 0.79 eV. Its luminescence isn't settled, since its level (+2/+1) turns on whether one of its orbitals moves with a band edge, which is in doubt, so these numbers are only for information. The atoms then move, by 1.6 amu^½ Å in mass-weighted distance, and give 0.13 eV to phonons, so the emission peaks at 0.66 eV. By the forces that set off that motion, the phonons' mean energy is 19 meV, and so the Huang–Rhys factor is 6.7. That makes the band 0.12 eV wide at half its height in the cold, and 0.20 eV at 300 K. The two states' parabolas cross 0.85 eV up, which is the classical barrier to capture without light. Any error in HSE06's gap passes into these energies. This capture is at the level (+2/+1), 0.79 eV above the valence-band top and 0.75 eV below the conduction-band bottom. That isn't among the levels above, since the state at a charge of +1 misses being stable by 0.41 eV where it comes nearest. In that state, its nearest S (at first 2.59 Å away) moves about 0.05 Å outwards, and its 3 nearest Ru (at first 2.62 to 2.67 Å away) move about 0.05 Å outwards.", "The spin isn't settled, since with one unpaired electron the charge of 0 lies only about 0.13 eV higher than with three; and with two unpaired electrons the charge of −1 lies only about 0.04 eV higher than with none. This method has missed carriers that trap themselves on low-spin Co in its oxides, so it may miss one on Ru here, and a level near a band edge may in truth be deeper.", "These further numbers aren't settled. A state at a charge of −3 isn't counted, since a carrier is too loosely held for this method to be trusted on its energy. If it is counted, then by r²SCAN's own states, at +3, +2, +1, 0, −1, −2 and −3, (−2/−3) lies 0.02 eV below the conduction-band bottom. A carrier in a wide orbital is counted from its band edge there, and moves with it from r²SCAN to HSE06. The energy of so spread an electron depends on the cell. At its one k-point, the perfect crystal's lowest empty level lies 0.14 eV above the conduction-band bottom.", "The energy at a charge of +2 turns on whether one of its orbitals shifts with a band edge from r²SCAN to HSE06, so neither that nor its levels are settled. The closed shell at a charge of +1 came out unstable beside a stable open one, from whose structure it wasn't started. So a lower form or spin of it may have been missed, and its energy and levels aren't settled. Whether a charge more positive than +1 is stable isn't known, since that turns on an energy that this method can't give.", "These numbers aren't settled, and are only for information. The charges that came out stable are +2, 0, −1 and −2. With the Fermi level at the valence-band top, the formation energy came out at 2.45 eV at a charge of +3, 2.33 eV at +2 and 3.12 eV at +1. Counted from the valence-band top, the runs put the level (+2/0) at 0.38 eV.", "The remaining notes are on the crystal's structure and ground state.", "Without spin–orbit coupling, a narrow gap in r²SCAN of a compound of Sb, Te, Hg or Tl can be too wide as well as too narrow."], "on_the_method": {"known_error": "This sort of defect wasn't checked systematically, but donors' levels deeper than 0.1 eV were 0.4 eV from measured ones on average, and anion vacancies' 0.6 eV; formation energies were 0.5 eV off for Schottky and Frenkel pairs, nearly all in halides, and a like calculation of neutral oxygen vacancies was 0.8 eV off."}}, "run_times": {"this_property": ["Our DFT code, r²SCAN single point (12 atoms, 40 k-points): 8 s on 4 vCPUs (Intel Xeon).", "Our DFT code, HSE06 single point with band energies (12 atoms, 72 k-points, bands at 6 k-points): 2.6 min on 16 vCPUs (Intel Xeon).", "Our DFT code, r²SCAN single point with band energies (12 atoms, 96 k-points, bands at 4 k-points): 9 s on 4 vCPUs (Intel Xeon).", "Our DFT code, r²SCAN DFPT Γ-point phonons, permittivity and Born charges with their ground state (12 atoms, 5×5×5 k-mesh, further k-points of its own for the field's response): 84 s on 16 vCPUs (AMD EPYC).", "pydefect, finite-size charge corrections, 30 runs: 1 to 3 s each on 4 vCPUs, summing to 68 s.", "Its runs, timed or not, include those on the perfect crystal, and any on an element, but not those behind its hull of competing phases."]}}